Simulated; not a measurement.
{"formula": "KCu2Se2", "space_group": "I4/mmm", "property": "electric field gradients and quadrupole couplings", "method": {"name": "r²SCAN", "program": "dft", "known_error": "In our tests on 74 crystals, 83 quadrupole couplings of various elements lay typically 10% from the measured ones, and within 25% four times in five, though small ones can be far off."}, "notes": ["The gradients are for atoms at rest. Vzz is the tensor's principal value of largest size. A coupling is the size of eQVzz/h, for the isotope's tabulated quadrupole moment Q (Stone, IAEA, INDC(NDS)-0833, 2021)."], "caution": "Some of these results are doubtful; see the notes after them.", "structure": {"cell": {"a": 3.916, "c": 13.97}, "sites": [["K", "2a", 0, 0, 0], ["Cu", "4d", 0, 0.5, 0.25], ["Se", "4e", 0, 0, 0.3555]], "relaxed_in": "r²SCAN", "starting_structure": "a measured one from the Crystallography Open Database"}, "values": {"sites": {"K": {"Vzz_1e21_V_per_m2": -0.55, "asymmetry": 0.0, "isotope": "39K", "quadrupole_coupling_size_MHz": 0.805, "highest_NQR_line_MHz": 0.402}, "Cu": {"Vzz_1e21_V_per_m2": 2.28, "asymmetry": 0.0, "Vzz_axis": "along c", "isotope": "63Cu", "quadrupole_coupling_size_MHz": 12.1, "highest_NQR_line_MHz": 6.06}, "Se": {"Vzz_1e21_V_per_m2": -8.0, "asymmetry": 0.0}}}, "ground_state": {"method": "r²SCAN", "program": "dft", "energy_above_hull_meV_per_atom": 0, "magnetic_order": "none"}, "notes_on_the_results": {"notes": ["By Löwdin's projections, Cu's d orbitals hold 9.74 electrons, and dxy + dx²−y² − (dxz + dyz)/2 − dz² is +0.06, with z along the axis of Vzz. These counts move charge from anions to cations, so they compare only between sites with like neighbours, and to about 0.03 electron. A positive imbalance makes Vzz more positive, but uneven p orbitals, which aren't counted, often outweigh it.", "At K and Se, a coarser mesh of k-points may change the gradient by up to a quarter, or by 0.04 × 10²¹ V/m² where it is small.", "The remaining notes are on the crystal's structure and ground state.", "The crystal's relaxation began in space group Fmmm with 5 atoms in the primitive cell, and ended within 0.03 Å of the higher symmetry of space group I4/mmm."]}, "run_times": {"this_property": ["r²SCAN single point with electric field gradients, 2 runs (5 atoms): 20 s (1,728 k-points) and 34 s (3,888 k-points) on 4 vCPUs (AMD EPYC).", "r²SCAN single point (5 atoms, 800 k-points): 13 s on 4 vCPUs (AMD EPYC).", "Together these used 4.5 vCPU-minutes."]}}